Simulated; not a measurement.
{"formula": "K2Ca4Si8O21", "space_group": "P-1", "property": "band gap", "method": {"name": "HSE06, without phonons or spin–orbit coupling, but for the values that name the coupling", "program": "dft"}, "notes": ["HSE06's band edges were sought on its k-mesh, at points where the ground state's bands lie at or near their edges, and where its own levels pointed to a narrower gap. So a place that symmetry doesn't fix is usually taken from those bands, and is only rough.", "Coordinates of k are in the reciprocal axes of the conventional cell."], "structure": {"cell": {"a": 6.804, "b": 7.098, "c": 11.222, "alpha": 96.68, "beta": 105.39, "gamma": 109.23}, "sites": [["K", "2i", 0.2399, 0.7107, 0.932], ["Ca", "2i", 0.1312, 0.2674, 0.4595], ["Ca", "2i", 0.1614, 0.7837, 0.3169], ["Si", "2i", 0.1643, 0.2011, 0.9713], ["Si", "2i", 0.3251, 0.0969, 0.7548], ["Si", "2i", 0.3707, 0.4715, 0.2432], ["Si", "2i", 0.4009, 0.7592, 0.6127], ["O", "1a", 0, 0, 0], ["O", "2i", 0.033, 0.3154, 0.8922], ["O", "2i", 0.1116, 0.0882, 0.6487], ["O", "2i", 0.1548, 0.4126, 0.2818], ["O", "2i", 0.1724, 0.6911, 0.5022], ["O", "2i", 0.3135, 0.1212, 0.8996], ["O", "2i", 0.348, 0.3463, 0.1057], ["O", "2i", 0.3763, 0.1239, 0.4138], ["O", "2i", 0.3826, 0.8919, 0.7382], ["O", "2i", 0.414, 0.5426, 0.6532], ["O", "2i", 0.4499, 0.7173, 0.2411]], "relaxed_in": "r²SCAN", "starting_structure": "a measured one from the Crystallography Open Database"}, "values": {"band_gap_eV": 6.39, "gap_type": "indirect, but nearly direct", "valence_top_at": "near k = (0.1, 0.25, 0.03)", "conduction_bottom_at": "Γ", "least_direct_gap_eV": 6.4, "least_direct_gap_at": "Γ", "band_gap_with_spin_orbit_eV": 6.39}, "ground_state": {"method": "r²SCAN", "program": "dft", "energy_above_hull_meV_per_atom": 0, "band_gap_eV": 5.29, "magnetic_order": "none"}, "notes_on_the_results": {"notes": ["At their nearest, the two edges' k-points lie 0.30 Å⁻¹ apart.", "Spin–orbit coupling doesn't change the gap in r²SCAN on this structure, and so is taken not to change HSE06's."], "on_the_method": {"known_error": "In our tests on 19 crystals other than halides to which it gave over 6 eV, HSE06 missed the measured gap, mostly an edge of absorption, by 0.65 eV on average, and was usually too narrow."}}, "run_times": {"this_property": ["HSE06 single point with band energies (35 atoms, 18 k-points, bands at 7 k-points): 60 s on 16 vCPUs (AMD EPYC).", "r²SCAN+SOC single point with band energies (35 atoms, 24 k-points, with a search for the band edges over many further k-points): 28 s on 16 vCPUs (AMD EPYC).", "Together these used 23 vCPU-minutes.", "Of these, the runs added for a study of the band edges with spin–orbit coupling (methods run: r²SCAN+SOC) used 7.5 vCPU-minutes.", "A calculation may also rest on runs that weren't added for it."]}}